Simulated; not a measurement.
{"formula": "CaPuV2O8", "space_group": "I-4m2", "property": "magnetic ground state among collinear orders", "method": {"name": "r²SCAN+U (U = 1 eV on Pu and 1 eV on V)", "program": "dft", "known_error": "Our tests don't give its error for the magnetic order of a compound of Np or Pu, and it can choose the wrong order, or give one to a crystal that really has none."}, "notes": ["The moments are spins alone, and a site's is that within a sphere whose radius is about 0.4 of its atom's shortest bond.", "The values with spin–orbit coupling rest on a further run, with no atom moved and the spins started along c. All the others leave it out. A small change in an actinide's spin doesn't show that the coupling matters little.", "The moments on plutonium are the spins alone, without the orbital moment, which opposes the spin and is usually as large or larger. The real moments on plutonium, and their order, may be quite different, or they may vanish."], "caution": "Some of these results are doubtful; see the notes after them.", "values": {"magnetic_order": "ferromagnetic", "kind_of_order_is_decided_in_this_method": false, "net_moment_μB_per_formula_unit": 4.0, "magnetisation_T": 0.29, "site_moments_μB": {"Pu": 3.57}, "with_spin_orbit": {"sizes_of_spin_moments_μB": {"Pu": 3.41}, "net_spin_moment_μB_per_formula_unit": 3.84}, "without_it_on_the_same_k_points": {"sizes_of_spin_moments_μB": {"Pu": 3.57}, "net_spin_moment_μB_per_formula_unit": 4.0}, "list_of_orders": [{"order": "spins opposed in half of the Pu–Pu pairs at 5.99 Å, all at 6.32 Å and all at 7.18 Å", "energy_meV_per_magnetic_atom": -0.2}, {"order": "spins opposed in half of the Pu–Pu pairs at 5.99 Å, all at 6.32 Å and none at 7.18 Å", "energy_meV_per_magnetic_atom": -0.2}, {"order": "parallel spins", "energy_meV_per_magnetic_atom": 0}, {"order": "spins opposed in half of the Pu–Pu pairs at 5.99 Å, none at 6.32 Å and all at 7.18 Å", "energy_meV_per_magnetic_atom": 0.2}, {"order": "spins opposed in all of the Pu–Pu pairs at 5.99 Å, none at 6.32 Å and none at 7.18 Å", "energy_meV_per_magnetic_atom": 0.4}]}, "structure": {"cell": {"a": 7.192, "c": 6.316}, "sites": [["Ca", "2a", 0, 0, 0], ["Pu", "2c", 0, 0.5, 0.25], ["V", "2b", 0, 0, 0.5], ["V", "2d", 0, 0.5, 0.75], ["O", "8i", 0.1873, 0, 0.6666], ["O", "8i", 0.3216, 0, 0.0714]], "relaxed_in": "r²SCAN+U (U = 1 eV on Pu and 1 eV on V)", "starting_structure": "a calculated one from the Alexandria database"}, "ground_state": {"method": "r²SCAN+U", "program": "dft", "energy_above_hull_meV_per_atom": 0}, "notes_on_the_results": {"notes": ["By their coarse meshes of k-points, the list's energies can be several meV off.", "The lowest orders that were compared lie within 1 meV per magnetic atom of each other, so in this method the crystal would order only below about 10 K, if at all, unless other pairs of spins couple more strongly.", "The magnetic order is undecided, since the lowest states are too close to rank with confidence. One of them has opposed spins and no net moment, and the values are for another.", "No state is clearly lower than this one, of those found from six collinear starts. The list's distances and energies, per Pu, are from rougher runs with fewer k-points, on the structure relaxed from parallel spins. With the full k-points, and relaxed only where that promised a gain, the best other state lies 0.1 meV per Pu lower. That is so slight that parallel spins are shown by convention. In the rougher runs, an opposed order at +0.1 meV per Pu has a gap in r²SCAN+U that is 0.10 eV wider than parallel spins'.", "An order of the f orbitals strains the crystal by up to 0.2% and shifts atoms by up to 0.04 Å, which is averaged out in the structure that is given. Before that averaging, Pu has 8 O at 2.27 to 2.41 Å.", "The electrons with a U may settle in several states, and this is the lowest that a search found in this cell. The orbitals with a U have less symmetry than the starting structure, and the atoms were free to follow. A run that starts from free atoms' orbitals, with high parallel spins, ends instead in a metal. That lies 56 meV per atom above the lowest state that a search of the orbitals finds, with both on a starting guess that a learned potential had relaxed and DFT hadn't."]}}